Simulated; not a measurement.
{"material": "amorphous Ta₇₅Hf₁₉La₆ oxide", "family": "optical oxide films and glasses", "design": {"base": "Ta", "second": "Hf", "second_percent": 19, "third": "La", "third_percent": 6, "fourth": null, "fourth_percent": 0}, "nominal_atomic_percent": {"Hf": 5.68, "La": 1.79, "O": 70.1, "Ta": 22.42}, "method": "One cell of this glass, which learned potentials quenched from the melt and DFT then relaxed. One cell's values scatter about the glass's. Springs kept the hot anions from pairing. So fast a quench leaves more disorder than a real glass has, and the composition may really crystallise or unmix. VASP then calculated the cells in r²SCAN+rVV10 at one k-point, without spin. A cell counts as relaxed if no force is over 0.15 eV/Å. A learned potential proposes how the ions follow a strain or a field, and directions in which it slides are pinned. That can leave one cell's modulus a fifth too high. The moduli are Voigt's averages, an upper bound. Neighbours are counted within 1.32 times the cation's usual distance to its three nearest anions, and their means are over the cations. The mean bond length averages each kind of bond's median. The formation energy is from the elements' crystals and molecules, whose runs had their own cutoff and k-meshes, with no correction. The electrons' responses are plain r²SCAN's. The spectrum is of independent electrons on a finer mesh, with the empty bands raised by HSE06's shift. Tauc's line is fitted where α is 30,000 to 200,000 per cm, and no gap is given where it ends well below the cells' lowest transitions. The index is at 633 nm, from ε∞ in a finite field, with that spectrum's dispersion.", "check_against_measurements": {"summary": "Against measurements on dense films and bulk glasses of oxides and oxynitrides, this method's mean error, and its root-mean-square error in a change, were: density 1% low and 5% (45 cases); Young's modulus 18% low and 21% (29 cases); index 1% high and 3% (34 cases); dielectric constant κ 3% low and 37% (76 cases); Tauc gap 13% low and 23% (31 cases, and 1 with no value). Over amorphous materials of all sorts, they were 1% high and 2% for 50 bond lengths, and 1% high and 13% for 53 coordination numbers. No formation energy or thermal conductivity was compared.", "properties": {"density": {"bar": "met", "least_change_taken_as_resolved": "12%"}, "Young's modulus": {"bar": "missed, with an error in a change of 21% (23% among films), against a bar of 11% and 64% for predicting no change", "least_change_taken_as_resolved": "26%"}, "refractive index": {"bar": "missed, with an error in a change of 4.1% among films, against a bar of 3.5% and 19% for predicting no change", "least_change_taken_as_resolved": "7%"}, "dielectric constant κ": {"bar": "missed, with an error in a change of 37% (45% among films), against a bar of 15% and 90% for predicting no change", "least_change_taken_as_resolved": "57%"}, "Tauc gap": {"bar": "missed, with an error in a change of 23%, against a bar of 9% and 39% for predicting no change", "least_change_taken_as_resolved": "26%"}, "mean bond length": {"bar": "missed, with an error in a change of 2.7% among films, against a bar of 2% and 22% for predicting no change", "least_change_taken_as_resolved": "4%"}, "mean coordination number": {"bar": "missed, with an error in a change of 13% (15% among films), against a bar of 10% and 69% for predicting no change", "least_change_taken_as_resolved": "17%"}}}, "atoms_in_the_cell": {"Hf": 6, "La": 2, "O": 70, "Ta": 22}, "density_g_per_cm3": 7.799, "youngs_modulus_gpa": 95.465, "mean_coordination": 5.833, "mean_bond_length_angstrom": 2.039, "formation_energy_ev_per_atom": -3.208, "bulk_modulus_gpa": 86.289, "shear_modulus_gpa": 36.282, "failures": [], "structure_from_the_learned_potential": {"cubic_cell_side_angstrom": 11.145, "positions_angstrom": {"Hf": [[6.926, 1.041, 9.006], [9.103, 9.702, 0.012], [3.342, 0.672, 10.558], [5.574, 5.426, 2.79], [9.895, 8.01, 8.115], [9.859, 0.519, 8.25]], "La": [[3.015, 5.445, 0.171], [5.694, 9.05, 6.48]], "O": [[0.975, 7.693, 8.275], [2.993, 1.517, 3.177], [7.499, 4.628, 9.247], [2.226, 10.51, 9.439], [6.51, 0.979, 2.036], [2.413, 2.547, 10.208], [8.82, 5.162, 0.264], [6.243, 2.429, 7.584], [8.068, 0.346, 7.18], [1.13, 10.664, 6.609], [2.547, 4.097, 2.101], [11.073, 9.653, 0.316], [4.754, 1.042, 8.994], [7.077, 0.235, 4.524], [4.65, 2.978, 5.671], [1.056, 6.962, 0.786], [0.504, 10.253, 2.891], [9.639, 10.366, 4.941], [8.614, 0.009, 9.874], [0.187, 5.421, 5.631], [2.657, 1.704, 7.211], [4.229, 7.631, 10.931], [5.363, 4.577, 0.953], [9.284, 2.39, 0.599], [9.068, 6.568, 4.648], [10.775, 8.448, 6.075], [2.351, 8.993, 1.82], [4.929, 0.094, 6.235], [7.096, 8.932, 0.285], [4.56, 10.033, 11.068], [7.897, 2.778, 5.638], [5.304, 9.609, 2.532], [8.997, 8.016, 9.902], [6.629, 4.958, 4.439], [10.726, 8.116, 3.576], [10.629, 9.852, 8.519], [0.984, 0.679, 4.606], [10.282, 1.49, 6.361], [0.863, 3.682, 7.283], [6.638, 6.789, 10.415], [5.568, 7.615, 8.419], [6.169, 5.274, 7.033], [9.549, 7.853, 1.292], [8.263, 8.314, 6.803], [4.466, 4.962, 9.451], [4.465, 1.845, 0.608], [4.192, 6.921, 2.289], [6.935, 2.392, 10.651], [3.865, 5.217, 4.227], [10.616, 3.732, 10.029], [2.074, 8.745, 4.753], [0.198, 2.221, 2.188], [7.607, 3.506, 2.228], [2.478, 6.376, 6.442], [8.769, 2.252, 8.811], [4.672, 7.729, 4.944], [1.522, 6.451, 3.53], [7.082, 6.581, 2.073], [5.071, 3.265, 3.031], [6.309, 10.125, 8.928], [7.417, 8.914, 4.134], [9.277, 1.706, 3.68], [0.436, 1.497, 8.519], [3.412, 9.084, 7.393], [2.017, 0.398, 0.869], [8.567, 10.362, 1.872], [1.753, 3.086, 4.942], [1.667, 5.094, 9.136], [10.266, 4.659, 2.911], [10.26, 6.045, 7.928]], "Ta": [[1.774, 9.476, 8.009], [1.064, 1.855, 6.189], [5.755, 8.735, 10.071], [8.594, 1.004, 5.344], [6.36, 3.842, 5.851], [6.98, 10.497, 2.818], [3.029, 6.932, 4.751], [4.536, 1.583, 7.117], [3.213, 3.384, 3.612], [8.961, 8.395, 5.036], [0.393, 8.421, 1.632], [1.345, 0.852, 2.517], [5.979, 5.722, 8.888], [5.937, 2.685, 1.27], [8.111, 6.834, 0.569], [1.014, 3.189, 9.195], [4.078, 8.645, 1.451], [9.425, 3.01, 2.353], [10.856, 6.062, 4.012], [0.541, 9.802, 4.854], [0.911, 5.768, 7.476], [8.678, 3.497, 10.248]]}}, "structure_relaxed_by_dft": {"cubic_cell_side_angstrom": 11.115, "positions_angstrom": {"Hf": [[6.904, 1.048, 8.971], [9.087, 9.693, 0.016], [3.338, 0.672, 10.521], [5.563, 5.43, 2.786], [9.867, 7.968, 8.111], [9.822, 0.517, 8.229]], "La": [[2.991, 5.418, 0.177], [5.683, 9.036, 6.478]], "O": [[0.958, 7.651, 8.259], [3.018, 1.486, 3.182], [7.472, 4.614, 9.229], [2.213, 10.467, 9.423], [6.506, 0.975, 2.025], [2.415, 2.533, 10.197], [8.809, 5.137, 0.277], [6.226, 2.446, 7.547], [8.034, 0.345, 7.153], [1.112, 10.668, 6.6], [2.563, 4.075, 2.115], [11.055, 9.639, 0.307], [4.757, 1.05, 8.968], [7.042, 0.258, 4.501], [4.632, 2.976, 5.629], [1.079, 6.96, 0.766], [0.484, 10.232, 2.875], [9.609, 10.347, 4.941], [8.573, 0.011, 9.84], [0.158, 5.374, 5.605], [2.642, 1.728, 7.244], [4.216, 7.602, 10.917], [5.33, 4.577, 0.953], [9.27, 2.33, 0.57], [9.03, 6.544, 4.626], [10.748, 8.429, 6.087], [2.335, 8.987, 1.854], [4.889, 0.096, 6.204], [7.081, 8.922, 0.312], [4.54, 10.0, 11.031], [7.908, 2.79, 5.619], [5.274, 9.6, 2.542], [8.973, 7.981, 9.909], [6.627, 4.961, 4.418], [10.688, 8.116, 3.598], [10.595, 9.817, 8.52], [0.988, 0.67, 4.582], [10.251, 1.488, 6.339], [0.832, 3.664, 7.259], [6.627, 6.784, 10.374], [5.517, 7.597, 8.405], [6.165, 5.283, 7.0], [9.541, 7.831, 1.313], [8.242, 8.282, 6.811], [4.441, 4.912, 9.41], [4.466, 1.808, 0.608], [4.155, 6.917, 2.321], [6.915, 2.396, 10.618], [3.863, 5.199, 4.227], [10.598, 3.733, 10.015], [2.074, 8.737, 4.747], [0.227, 2.232, 2.156], [7.601, 3.495, 2.191], [2.455, 6.356, 6.403], [8.75, 2.249, 8.771], [4.683, 7.702, 4.94], [1.508, 6.456, 3.513], [7.053, 6.586, 2.055], [5.097, 3.254, 3.033], [6.296, 10.094, 8.897], [7.391, 8.907, 4.144], [9.262, 1.694, 3.648], [0.429, 1.484, 8.492], [3.374, 9.055, 7.363], [2.031, 0.378, 0.865], [8.577, 10.341, 1.876], [1.776, 3.06, 4.948], [1.674, 5.064, 9.099], [10.244, 4.651, 2.865], [10.213, 6.009, 7.902]], "Ta": [[1.735, 9.446, 7.994], [1.055, 1.828, 6.193], [5.741, 8.706, 10.053], [8.569, 1.01, 5.318], [6.354, 3.838, 5.829], [6.967, 10.463, 2.803], [3.031, 6.924, 4.715], [4.515, 1.593, 7.09], [3.233, 3.356, 3.632], [8.938, 8.373, 5.036], [0.389, 8.407, 1.634], [1.359, 0.851, 2.511], [5.95, 5.695, 8.857], [5.928, 2.687, 1.268], [8.104, 6.823, 0.554], [1.018, 3.177, 9.171], [4.057, 8.633, 1.458], [9.423, 2.991, 2.316], [10.811, 6.044, 3.991], [0.533, 9.787, 4.833], [0.9, 5.734, 7.434], [8.663, 3.482, 10.222]]}}, "run_times": ["melt and quench on the learned potential PET-MAD-S 1.6, 3 runs (100 atoms): 4,343 to 5,926 s each on 4 vCPUs (Intel Xeon).", "r²SCAN+rVV10 relaxation in VASP, 6 runs (97 to 101 atoms): 353 to 2,217 s each on 16 vCPUs (AMD EPYC, Intel Xeon).", "r²SCAN response to a field in VASP, 4 runs (97 to 101 atoms): 1,477 to 5,125 s each on 16 vCPUs (AMD EPYC, Intel Xeon).", "r²SCAN+rVV10 force constants in VASP, 4 runs (97 to 101 atoms): 710 to 1,078 s each on 16 vCPUs (AMD EPYC, Intel Xeon).", "r²SCAN+rVV10 elastic constants in VASP, 6 runs (97 to 101 atoms): 1,022 to 1,942 s each on 16 vCPUs (AMD EPYC, Intel Xeon).", "HSE06 levels in VASP, 4 runs (97 to 101 atoms): 298 to 445 s each on 16 vCPUs (AMD EPYC, Intel Xeon).", "r²SCAN optical spectrum in VASP, 4 runs (97 to 101 atoms): 694 to 998 s each on 16 vCPUs (AMD EPYC, Intel Xeon).", "melt and quench on the learned potential PET-MAD-S 1.6 (with VASP's single points, to correct its pressure), 3 runs (97 to 101 atoms): 6,928 to 8,053 s each on 4 vCPUs (AMD EPYC)."]}